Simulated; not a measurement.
{"property": "energy of a planar fault", "host": "Ir3Ta", "host_structure": "L1₂", "fault": "superlattice extrinsic stacking fault on (1 1 1), with a shift of 1/3[-1 -1 2] on each of two neighbouring planes", "series": ["The superlattice extrinsic stacking fault on (1 1 1), with a shift of 1/3[-1 -1 2] on each of two neighbouring planes in L1₂ crystals", "Planar faults in L1₂ Ir3Ta"], "definition": "The energy is the excess over the perfect crystal, for each unit of the fault's area.", "method": "r²SCAN, with plane waves and PAW, in a periodic cell of 44 atoms with no vacuum, and one fault in its 25 Å. The learned potential PET-MAD relaxed 4 shaken starts, and 4 in cells doubled in the plane. r²SCAN relaxed the ideal structure, the potential's lowest and a shake of the best, with the atoms and the cell's third vector free. No atom was added or removed. The plane waves faded out smoothly about a cutoff of 570 eV, with Gaussian smearing of 0.2 eV, and energies are taken to zero width. It was relaxed on 8×8×2 (generalised) k-points, and its energy is on 15×15×6 (generalised). The DFT code's search for lower electronic states ran on each final structure, on the coarser mesh, and included magnetic ones. PBEsol, RPBE and LDA repeated it as single points on r²SCAN's structures, at 330, 330 and 330 eV. The structures were scaled by 0.996 for PBEsol, 1.010 for RPBE and 0.991 for LDA, which brings the pure host to that functional's own volume. There is no spin–orbit coupling, and no vibration or temperature. Neighbours are listed out to 3.36 Å, or to 1.22 times the nearest one's distance if that is more.", "known_errors": "This method missed its check against measurements. On 15 faults in eight ordered metals the median error was 41% (57 mJ/m²), 13 were too high, seven of them twofold or more, and only 52 of 75 pairs were in the right order. Cells half as long again moved 14 faults' energies by 1.2 mJ/m² (0.5%) on average, and at most by 9 (2.5%). A search with about three times the starts changed none of 19 boundaries drawn at random. A metal's expansion is an estimate, corrected by the finer mesh's stress and a guessed stiffness, and can differ by 0.05 Å from its relaxed structure's.", "fault_energy_mJ_per_m2": {"r2SCAN": 71.3, "PBEsol": 47.4, "RPBE": 54.0, "LDA": 41.7}, "agreement": "The methods agree on the sign. They span 29.6, or 55% of their mean size.", "at_the_fault_r2SCAN": {"energy_for_each_cell_of_the_plane_meV": 117.1, "area_of_that_cell_ang2": 26.33, "on_the_coarser_mesh_mJ_per_m2": 90.9, "expansion_along_the_normal_ang": -0.03, "nearest_inequivalent_atoms": [{"element": "Ir", "height_ang": -4.5, "neighbours_ang": "4 Ir at 2.746, 1 Ta at 2.750, 2 Ir at 2.752, 2 Ta at 2.758, 1 Ta at 2.763, 2 Ir at 2.769", "bader_charge_e": -0.59}, {"element": "Ta", "height_ang": -4.42, "neighbours_ang": "3 Ir at 2.714, 6 Ir at 2.758, 3 Ir at 2.814", "bader_charge_e": 1.79}, {"element": "Ir", "height_ang": -2.25, "neighbours_ang": "2 Ir at 2.697, 1 Ta at 2.714, 2 Ir at 2.743, 2 Ir at 2.752, 2 Ta at 2.757, 1 Ta at 2.773, 2 Ir at 2.817", "bader_charge_e": -0.62}, {"element": "Ta", "height_ang": -2.25, "neighbours_ang": "3 Ir at 2.750, 9 Ir at 2.758", "bader_charge_e": 1.8}, {"element": "Ir", "height_ang": 0.0, "neighbours_ang": "4 Ir at 2.743, 4 Ir at 2.757, 4 Ta at 2.758", "bader_charge_e": -0.59}, {"element": "Ta", "height_ang": 0.0, "neighbours_ang": "6 Ir at 2.757, 6 Ir at 2.773", "bader_charge_e": 1.8}]}, "starts_on_the_coarser_mesh_r2SCAN": [{"start": "the ideal structure", "atoms": 44, "energy_mJ_per_m2": 90.9, "sideways_move_from_the_ideal_ang": 0.0, "ended": "as the one given"}, {"start": "the potential's lowest", "atoms": 44, "energy_mJ_per_m2": 90.9, "sideways_move_from_the_ideal_ang": 0.0}, {"start": "a shake of the best", "atoms": 44, "energy_mJ_per_m2": 90.9, "sideways_move_from_the_ideal_ang": 0.0}], "perfect_crystal_r2SCAN": {"space_group": "Pm-3m (221)", "unstrained_cell_to_which_the_indices_refer": {"a_ang": 3.899, "b_ang": 3.899, "c_ang": 3.899, "alpha": 90.0, "beta": 90.0, "gamma": 90.0}, "bulk_modulus_at_fixed_shape_and_sites_GPa": 349, "atoms": [{"element": "Ir", "neighbours_ang": "8 Ir at 2.757, 4 Ta at 2.757", "bader_charge_e": -0.6}, {"element": "Ta", "neighbours_ang": "12 Ir at 2.757", "bader_charge_e": 1.8}]}, "structure_r2SCAN": {"space_group": "R-3m (166)", "cell_ang": [[5.514, 0.0, 0.0], [2.757, 4.775, 0.0], [-2.757, 1.592, 24.735]], "atoms_ang": ["Ir 4.134 3.980 1.140", "Ir 5.514 1.590 1.140", "Ir 6.894 3.980 1.140", "Ta 2.757 1.592 1.160", "Ir 4.137 0.795 3.393", "Ir 2.757 3.185 3.393", "Ir 1.377 0.795 3.393", "Ta 5.514 3.184 3.379", "Ir 1.385 2.384 5.632", "Ir 5.514 4.782 5.632", "Ir 4.130 2.384 5.632", "Ta 2.757 4.775 5.714", "Ir 4.166 3.962 7.887", "Ir 0.000 1.626 7.887", "Ir 1.349 3.962 7.887", "Ta 2.757 1.592 7.880", "Ir 1.379 2.388 10.133", "Ir 5.514 4.775 10.133", "Ir 4.136 2.388 10.133", "Ta 2.757 4.775 10.133", "Ir -1.408 0.813 12.379", "Ir 2.757 3.149 12.379", "Ir 1.408 0.813 12.379", "Ta 0.000 3.184 12.386", "Ir 1.372 2.391 14.633", "Ir 5.514 4.768 14.633", "Ir 4.142 2.391 14.633", "Ta 2.757 4.775 14.552", "Ir 4.134 3.980 16.873", "Ir 0.000 1.590 16.873", "Ir 1.380 3.980 16.873", "Ta 2.757 1.592 16.887", "Ir 1.380 5.571 19.125", "Ir 2.757 3.185 19.125", "Ir 4.134 5.571 19.125", "Ta 0.000 3.184 19.106", "Ir 1.379 2.388 21.375", "Ir 0.000 4.775 21.375", "Ir -1.379 2.388 21.375", "Ta 2.757 4.775 21.382", "Ir 4.136 3.980 23.626", "Ir 0.000 1.592 23.626", "Ir 1.379 3.980 23.626", "Ta 2.757 1.592 23.619"]}, "run_times": ["r²SCAN relaxation of the perfect crystal, in the DFT code (4 atoms): 40 s on 8 vCPUs (AMD EPYC).", "a search of a boundary's structures on the learned potential PET-MAD (44 atoms): 57 s on 16 vCPUs (Intel Xeon).", "r²SCAN relaxation of a fault, with single points of it and of the perfect crystal, in the DFT code (44 atoms): 4,559 s on 16 vCPUs (Intel Xeon).", "PBEsol search for the perfect crystal's volume, in the DFT code (4 atoms): 6 s on 8 vCPUs (AMD EPYC).", "PBEsol single points on r²SCAN's structures, in the DFT code (44 atoms): 494 s on 16 vCPUs (AMD EPYC).", "RPBE search for the perfect crystal's volume, in the DFT code (4 atoms): 7 s on 8 vCPUs (AMD EPYC).", "RPBE single points on r²SCAN's structures, in the DFT code (44 atoms): 469 s on 16 vCPUs (Intel Xeon 6975P-C).", "LDA search for the perfect crystal's volume, in the DFT code (4 atoms): 5 s on 8 vCPUs (AMD EPYC).", "LDA single points on r²SCAN's structures, in the DFT code (44 atoms): 439 s on 16 vCPUs (Intel Xeon 6975P-C)."]}